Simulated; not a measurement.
{"material": "amorphous SiO₂/largely crystalline HfO₂ with an oxide layer of Ti, at 3.6×10¹⁴ cations/cm²", "family": "thinner and thicker dipole layers between amorphous silica and largely crystalline hafnia", "design": {"dopant": "Ti", "codopant": null, "share": 50, "cations": 4}, "added_cations_1e14_per_cm2": {"Ti": 3.63}, "method": "Learned potentials made this structure. NEP89 quenched the two films, and PET-MAD relaxed them, and then, with every mass set to 25 u, melted the middle of the stack at 5000 K, held it at 3200 K for 4.5 ps, cooled it to 1400 K in 9 ps and then to 100 K, and relaxed it. r²SCAN at 500 eV (PAW, Γ point, dipole correction) then relaxed it for up to 12 steps, towards 0.12 eV/Å. Atoms tagged 0 stayed where the potentials put them, and those tagged 2 moved as one body. The undoped stacks' and crystalline oxides' values were calculated beforehand in the DFT code, with the same PAW files. A threshold shift is the vacuum step of a blank, which is the same stack with a layer of HfO₂, less this stack's. The blank's layer has as many cations as this one. What HSE06 adds to the blank is taken from a blank with eight. No cell was tested for whether bonds still join the silica to the hafnia.", "check_against_measurements": "At this dose the method failed its check. With La, Al and Y, mean shifts from the blank were 0.165 V off, where predicting no shift gives 0.166, though the three came out in the measured order. From the stack with no layer, which wasn't the check's zero, they were 0.05 V off. The measured values were interpolated or scaled from other doses, and the other elements and quantities are unchecked at this one. Measured with Ti alone, in other stacks: about +0.25 V for 1 nm of its oxide (Maeng et al., Applied Physics Letters 96, 082905, 2010).", "limits": "There is no silicon channel, gate metal or fixed charge, and the layer was put at the interface by hand. The potentials have no explicit long-range electrostatics. PET-MAD's energies favour large dipoles more than r²SCAN's do, so it probably exaggerates differences between layers. The slab's free faces can set its gap. The melt's height is fixed by an assumed volume for each oxide, which the added thickness mostly repeats.", "note": "This is one small glass. Its step scatters from glass to glass by 0.6 to 1.2 V, depending on the layer, so only the mean of many is a prediction. A state's shares are as the DFT code divides it among the atoms, and another division would give other shares.", "zero_of_the_shifts": "The blank only adds HfO₂ to HfO₂, which should shift nothing, yet its vacuum step lies 0.21 ± 0.05 V from that of the stack with no layer, for an unknown cause. So the zero of these shifts is unsure by about that much, and those from the blank were mostly more negative than the measured ones. This layer's mean shift is negative from the blank and positive from the stack with no layer, so the calculation doesn't show which way it moves a threshold.", "threshold_shift_of_all_cells_V": {"mean": -0.083, "standard_error": 0.065, "cells": 126, "mean_from_the_stack_with_no_layer": 0.122}, "r2SCAN": {"vacuum_step_hafnia_less_silica_eV": -1.783, "slab_gap_eV": 3.367, "highest_filled_state_shares": {"Si": 0.0, "O": 0.95, "Hf": 0.04, "Ti": 0.0}, "lowest_empty_state_shares": {"Si": 0.0, "O": 0.2, "Hf": 0.02, "Ti": 0.78}, "threshold_shift_V": 0.127, "largest_force_left_eV_per_angstrom": 0.069, "dopants": {"Ti": {"effective_coordination_number": 3.97, "oxygen_bond_angstrom": 1.86, "share_of_its_oxygens_on_Si": 0.38, "share_of_its_oxygens_on_Hf": 0.62}}, "Si_O_Si_bridges": 45, "oxygens_on_one_Si": 6, "O_O_bonds": 0}, "structure_from_the_learned_potentials": {"cell_angstrom": [10.5, 10.5, 28.0], "elements": "Si O O Si O O Si O O O O O O O O O O O Si Si O Si O O O O Si Si O O Si O O Si Si O Si O Si Si O O O O Si Si O O O O O O O Si Si O O O Si Si Si O O Si O O O Si O O O Si O O O O Hf O O O O Hf O O O O Hf O O O O O O Hf O Hf O O Hf O O O O Hf Hf Hf Hf Hf O Hf Hf Hf Hf O Hf Hf Hf O Hf O O O O Hf O Hf O O O O O O O O O O Hf O O Hf O Hf O O O O Ti O Ti O O Ti O O O Ti", "tags": "001001101000110110010000100110111011001001111000011011011100100101110101111211211112112222121222212212221121211121221122111221112212122211222112111111111111", "positions_angstrom": [[9.808, 4.388, 6.211], [6.827, 3.411, 8.005], [10.231, 5.894, 10.238], [0.954, 9.727, 6.658], [6.502, 7.398, 5.662], [6.186, 4.314, 10.449], [3.051, 4.559, 9.462], [2.878, 5.903, 8.567], [8.242, 7.524, 10.01], [0.759, 0.532, 5.673], [5.803, 4.938, 6.214], [9.678, 7.114, 7.666], [5.864, 5.923, 12.457], [2.684, 8.444, 12.483], [9.866, 4.404, 7.826], [3.178, 8.343, 9.665], [9.949, 0.928, 11.678], [4.779, 7.23, 7.5], [6.358, 0.833, 6.646], [9.194, 10.083, 11.218], [8.28, 4.0, 5.817], [10.03, 7.358, 6.103], [0.396, 3.266, 5.718], [7.738, 0.859, 7.545], [8.246, 1.687, 13.925], [0.888, 8.255, 5.977], [6.811, 3.658, 6.408], [9.417, 7.103, 11.041], [2.022, 10.345, 11.129], [4.859, 0.7, 7.362], [10.444, 4.478, 9.35], [5.069, 6.702, 9.972], [6.127, 1.297, 12.481], [3.263, 0.778, 7.797], [5.803, 3.256, 9.274], [3.636, 4.886, 10.976], [3.914, 7.117, 8.843], [10.159, 9.804, 7.68], [7.246, 0.532, 13.36], [6.037, 6.415, 6.858], [4.265, 3.652, 8.824], [10.107, 3.131, 15.158], [5.823, 1.742, 9.918], [1.521, 4.06, 9.349], [5.194, 5.482, 11.033], [0.844, 1.93, 6.523], [7.196, 6.24, 8.016], [6.655, 10.052, 5.665], [10.175, 5.834, 5.536], [1.411, 2.435, 11.265], [9.7, 3.25, 10.134], [2.39, 1.992, 7.086], [10.031, 8.64, 11.32], [2.502, 1.359, 10.842], [7.415, 8.677, 6.06], [8.748, 6.582, 12.416], [9.842, 3.36, 12.664], [3.067, 1.176, 9.332], [9.21, 0.554, 8.192], [8.287, 7.394, 8.434], [10.31, 2.469, 11.422], [6.299, 2.237, 5.802], [8.869, 8.301, 5.415], [3.183, 9.157, 11.112], [10.222, 1.77, 7.723], [7.968, 4.468, 14.123], [7.98, 9.985, 12.318], [5.15, 1.032, 11.236], [7.6, 8.695, 7.702], [8.834, 0.04, 9.695], [2.43, 9.941, 7.326], [8.934, 3.156, 13.986], [8.158, 2.633, 16.909], [7.112, 7.393, 14.829], [6.365, 5.356, 18.913], [6.362, 8.934, 22.574], [6.419, 3.857, 17.04], [3.13, 7.794, 18.549], [2.864, 8.937, 22.575], [9.871, 2.586, 18.696], [9.639, 7.726, 17.921], [10.058, 9.374, 16.74], [4.628, 5.274, 16.959], [4.609, 6.532, 20.571], [1.189, 5.421, 16.971], [0.048, 8.89, 14.825], [4.607, 2.534, 22.147], [9.86, 6.495, 22.532], [1.111, 9.256, 20.762], [2.861, 3.682, 22.585], [8.116, 5.151, 16.95], [6.358, 1.241, 22.518], [3.804, 1.836, 11.67], [2.861, 10.371, 21.042], [1.103, 1.286, 20.562], [6.363, 10.372, 21.045], [4.607, 1.281, 20.562], [1.302, 8.467, 17.206], [9.862, 10.376, 21.048], [9.862, 8.939, 22.58], [9.92, 5.33, 18.904], [4.612, 9.254, 20.756], [8.111, 1.285, 20.566], [4.612, 7.788, 22.152], [1.102, 1.506, 18.494], [8.062, 1.181, 18.373], [1.108, 2.534, 22.152], [2.858, 4.164, 17.46], [6.356, 3.682, 22.575], [1.164, 6.808, 18.398], [8.15, 6.491, 18.469], [9.833, 3.932, 17.227], [8.114, 7.788, 22.153], [6.702, 7.758, 17.892], [6.359, 5.122, 21.051], [2.859, 5.123, 21.058], [4.854, 6.767, 18.275], [0.858, 0.551, 16.603], [1.111, 7.79, 22.157], [9.859, 1.243, 22.523], [6.424, 10.312, 14.565], [2.863, 0.09, 18.754], [4.656, 0.346, 16.696], [9.861, 5.125, 21.058], [8.114, 6.534, 20.57], [3.127, 9.292, 17.099], [9.904, 0.054, 18.783], [6.325, 0.145, 18.94], [8.111, 4.008, 20.765], [8.115, 9.257, 20.76], [2.821, 5.393, 18.978], [2.861, 6.495, 22.528], [8.087, 10.058, 16.832], [2.857, 1.24, 22.513], [1.11, 4.009, 20.77], [6.364, 6.492, 22.523], [6.52, 8.882, 16.043], [2.935, 2.299, 14.918], [4.606, 4.005, 20.76], [8.109, 2.536, 22.152], [9.858, 3.685, 22.584], [4.639, 1.429, 18.526], [1.24, 2.944, 16.972], [1.107, 6.536, 20.574], [4.702, 8.153, 16.579], [4.4, 2.803, 16.991], [4.637, 1.769, 15.394], [6.351, 2.607, 18.587], [1.159, 1.85, 15.199], [5.967, 2.893, 15.217], [1.036, 0.706, 13.864], [7.371, 6.119, 13.515], [2.734, 9.485, 15.096], [2.842, 2.647, 18.865], [4.658, 9.962, 11.113], [1.542, 9.373, 13.837]]}, "structure_after_r2SCAN": {"cell_angstrom": [10.5, 10.5, 28.0], "elements": "Si O O Si O O Si O O O O O O O O O O O Si Si O Si O O O O Si Si O O Si O O Si Si O Si O Si Si O O O O Si Si O O O O O O O Si Si O O O Si Si Si O O Si O O O Si O O O Si O O O O Hf O O O O Hf O O O O Hf O O O O O O Hf O Hf O O Hf O O O O Hf Hf Hf Hf Hf O Hf Hf Hf Hf O Hf Hf Hf O Hf O O O O Hf O Hf O O O O O O O O O O Hf O O Hf O Hf O O O O Ti O Ti O O Ti O O O Ti", "tags": "001001101000110110010000100110111011001001111000011011011100100101110101111211211112112222121222212212221121211121221122111221112212122211222112111111111111", "positions_angstrom": [[9.808, 4.388, 6.211], [6.827, 3.411, 8.005], [10.321, 5.814, 10.17], [0.954, 9.727, 6.658], [6.502, 7.398, 5.662], [6.202, 4.308, 10.423], [3.074, 4.56, 9.472], [2.878, 5.903, 8.567], [8.298, 7.463, 10.015], [0.759, 0.532, 5.673], [5.803, 4.938, 6.214], [9.678, 7.114, 7.666], [6.0, 5.821, 12.454], [3.033, 8.124, 12.264], [9.866, 4.404, 7.826], [3.239, 8.42, 9.526], [10.248, 0.798, 11.534], [4.779, 7.23, 7.5], [6.358, 0.833, 6.646], [9.423, 9.977, 11.127], [8.28, 4.0, 5.817], [10.03, 7.358, 6.103], [0.396, 3.266, 5.718], [7.738, 0.859, 7.545], [8.609, 1.483, 13.782], [0.888, 8.255, 5.977], [6.811, 3.658, 6.408], [9.538, 7.023, 10.963], [2.315, 10.247, 11.266], [4.859, 0.7, 7.362], [10.506, 4.405, 9.311], [5.042, 6.711, 10.016], [6.435, 1.102, 12.368], [3.263, 0.778, 7.797], [5.81, 3.253, 9.259], [3.666, 4.865, 10.988], [3.914, 7.117, 8.843], [10.159, 9.804, 7.68], [7.56, 0.367, 13.272], [6.037, 6.415, 6.858], [4.265, 3.652, 8.824], [10.56, 2.754, 14.983], [5.932, 1.73, 9.854], [1.579, 4.0, 9.306], [5.228, 5.465, 11.052], [0.844, 1.93, 6.523], [7.196, 6.24, 8.016], [6.655, 10.052, 5.665], [10.175, 5.834, 5.536], [1.654, 2.378, 11.27], [9.846, 3.121, 10.077], [2.39, 1.992, 7.086], [10.242, 8.526, 11.141], [2.723, 1.268, 10.899], [7.415, 8.677, 6.06], [8.924, 6.462, 12.347], [10.093, 3.266, 12.557], [3.13, 1.108, 9.348], [9.21, 0.554, 8.192], [8.287, 7.394, 8.434], [10.543, 2.363, 11.328], [6.299, 2.237, 5.802], [8.869, 8.301, 5.415], [3.439, 9.065, 11.02], [10.222, 1.77, 7.723], [8.279, 4.231, 14.079], [8.295, 9.796, 12.29], [5.387, 0.933, 11.166], [7.6, 8.695, 7.702], [8.858, 0.007, 9.691], [2.43, 9.941, 7.326], [9.298, 2.948, 13.912], [8.683, 2.012, 16.71], [7.445, 7.151, 14.724], [6.904, 4.665, 18.67], [6.937, 8.19, 22.336], [6.954, 3.231, 16.89], [3.597, 7.108, 18.371], [3.438, 8.193, 22.338], [10.4, 1.896, 18.5], [10.17, 7.081, 17.722], [10.584, 8.732, 16.545], [5.176, 4.584, 16.726], [5.183, 5.788, 20.334], [1.778, 4.755, 16.756], [0.526, 8.301, 14.612], [5.181, 1.79, 21.91], [10.435, 5.751, 22.295], [1.685, 8.512, 20.525], [3.435, 2.938, 22.348], [8.655, 4.53, 16.761], [6.932, 0.497, 22.281], [4.061, 1.722, 11.678], [3.435, 9.627, 20.805], [1.677, 0.542, 20.325], [6.937, 9.628, 20.808], [5.181, 0.537, 20.325], [1.813, 7.738, 16.898], [10.436, 9.632, 20.811], [10.437, 8.195, 22.343], [10.468, 4.673, 18.682], [5.186, 8.51, 20.519], [8.685, 0.541, 20.329], [5.187, 7.044, 21.915], [1.641, 0.832, 18.278], [8.633, 0.552, 18.161], [1.682, 1.79, 21.915], [3.43, 3.451, 17.223], [6.93, 2.938, 22.338], [1.697, 6.12, 18.162], [8.665, 5.879, 18.243], [10.356, 3.306, 17.057], [8.688, 7.044, 21.916], [7.192, 7.141, 17.718], [6.933, 4.378, 20.814], [3.434, 4.379, 20.821], [5.328, 6.07, 18.068], [1.356, -0.074, 16.399], [1.686, 7.046, 21.92], [10.433, 0.499, 22.286], [6.716, 10.16, 14.488], [3.41, -0.609, 18.52], [5.277, -0.416, 16.519], [10.435, 4.381, 20.822], [8.688, 5.79, 20.333], [3.596, 8.607, 16.88], [10.482, -0.653, 18.566], [6.9, -0.583, 18.684], [8.686, 3.264, 20.528], [8.689, 8.513, 20.523], [3.439, 4.683, 18.738], [3.435, 5.751, 22.291], [8.636, 9.5, 16.617], [3.431, 0.496, 22.276], [1.684, 3.265, 20.533], [6.938, 5.748, 22.286], [6.872, 8.534, 16.072], [3.458, 1.584, 14.782], [5.18, 3.261, 20.523], [8.683, 1.792, 21.915], [10.432, 2.941, 22.347], [5.211, 0.71, 18.306], [1.739, 2.305, 16.79], [1.681, 5.792, 20.337], [5.156, 7.458, 16.431], [4.99, 2.071, 16.813], [5.255, 1.106, 15.148], [6.911, 1.908, 18.408], [1.658, 1.319, 15.033], [6.414, 2.385, 14.995], [1.31, 0.224, 13.724], [7.596, 5.879, 13.438], [3.212, 9.016, 14.898], [3.391, 1.948, 18.633], [4.904, 9.867, 10.992], [1.956, 8.94, 13.678]]}, "run_times": ["melt and quench of 2 cells with the learned potential PET-MAD, 64 runs (156 atoms): 2,020 to 5,730 s each on 4 vCPUs (AMD EPYC, Intel Xeon).", "r²SCAN relaxation, 128 runs (156 atoms): 102 to 724 s each on 16 vCPUs (AMD EPYC, Intel Xeon).", "HSE06 single point, 4 runs (156 atoms): 364 to 575 s each on 16 vCPUs (AMD EPYC)."]}